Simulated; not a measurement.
{"formula": "SrGa2UBr8", "space_group": "P2/m", "property": "magnetic ordering temperature, exchange couplings and magnons", "method": {"name": "r²SCAN+U (U = 1 eV on uranium) fit to collinear orders' energies, with a classical Monte Carlo", "program": "The DFT code and UppASD 6.0.2", "known_error": "Our tests had too few crystals with such spins to give its error."}, "notes": ["These values belong to the calculated collinear order, which may well not be the real one, and another order would have others.", "The Curie–Weiss temperature is much rougher than an ordering temperature, and can have the wrong sign where couplings compete.", "With the same couplings, quantum spins S would have mean-field and Curie–Weiss temperatures (S + 1)/S times as large as these classical ones.", "With a U the couplings and magnons may still be too strong. Classical spins order too low, which can hide that in the temperature.", "The remaining notes are on the crystal's structure and ground state.", "The ground state's moments on uranium are the spins alone, without the orbital moments that spin–orbit coupling brings. The real moments on uranium, and their order, may be quite different, or they may vanish.", "In our tests on UO₂, CeO₂ and CeF₃, the gap in r²SCAN+U was about 1 to 3 eV too narrow (against the measured gaps in Chen and Kaltsoyannis, J. Phys. Chem. C 126, 11426, 2022; Lukens et al., Chemical Science, 2023; and Itoh et al., Journal of Luminescence, 2009).", "r²SCAN+U can choose the wrong magnetic order, or give one to a crystal that really has none."], "caution": "Some of these results are doubtful; see the notes after them.", "structure": {"cell": {"a": 6.974, "b": 8.958, "c": 7.178, "beta": 92.16}, "sites": [["Sr", "1a", 0, 0, 0], ["Ga", "2l", 0.5, 0.2334, 0.5], ["U", "1b", 0, 0.5, 0], ["Br", "2m", 0.2626, 0, 0.3482], ["Br", "2n", 0.2148, 0.5, 0.3244], ["Br", "4o", 0.2331, 0.2677, 0.86]], "relaxed_in": "r²SCAN+U (U = 1 eV on uranium)", "starting_structure": "a calculated one from the Alexandria database"}, "values": {"curie_temperature_K": null}, "ground_state": {"method": "r²SCAN+U", "program": "dft", "energy_above_hull_meV_per_atom": 118, "magnetic_order": "ferromagnetic", "kind_of_order_is_decided_in_this_method": false}, "notes_on_the_results": {"notes": ["The fit is too poor for any of the figures below to be given as a value. Such a misfit comes from couplings of more than two spins, from orbitals that are filled differently in different orders, or from longer couplings than could be fitted.", "The couplings are from the energies of collinear orders, with the relaxed crystal held. 12 runs were made, in cells of up to 24 atoms. The k-meshes have 12 points. The order's distortion, which is averaged out of the structure, is left out of these runs too. It lowers the calculated order, so the model can understate that order's stability and its ordering temperature.", "They are fitted to E = −Σ J e·e over pairs of unit vectors, so a positive J favours parallel spins. There are 3 couplings, out to 9.0 Å, which take in those of longer bonds. Of the couplings, 1 is too small to tell from none, and taken as none. The fit misses the energies by 0.02 meV per spin, where those energies span 0.25 meV per spin. The spins are U 2.0 μB, by the orders' net moments. Spin–orbit coupling is left out, and the functional describes the f moments of U badly, so what follows may be far from the truth.", "The chief couplings in meV, each with the first atom's number of such neighbours: U–U −0.06 (2 at 6.97 Å), −0.06 (2 at 7.18 Å).", "All of one atom's couplings add up to: U −0.24 meV.", "Cooled in UppASD, the model ends in a spiral or canted state, 0.24 meV per spin below this order. In that state the U–U pairs at 6.97 Å that are parallel in this order have a mean cosine of −1.00, and the U–U pairs at 7.18 Å that are parallel in this order have a mean cosine of −1.00.", "In a classical Monte Carlo (UppASD) the cooled state orders at 0.40 K, against 0.93 K in mean field. That state isn't the collinear order that was calculated. In one direction its order has next to no stiffness, since its layers or chains are hardly coupled or since couplings cancel, and a lone layer or chain of such spins never quite orders. So the Monte Carlo's figure is only an estimate: the temperature at which the order spreads across the finite sample that was simulated, or across one of its layers. Whether and where the real crystal orders would depend on its anisotropy and on quantum fluctuations, which are left out. The Curie–Weiss temperature is −0.93 K for these classical spins.", "The remaining notes are on the crystal's structure and ground state.", "The magnetic order is undecided, since the lowest states are too close to rank with confidence.", "An order of the f orbitals strains the crystal by up to 0.5% and shifts atoms by up to 0.04 Å, which is averaged out in the structure that is given."]}, "run_times": {"this_property": ["r²SCAN+U single point, 12 runs (24 atoms, 12 k-points, spin-polarised): 30 s to 2.3 min each on 16 vCPUs, summing to 12 min.", "UppASD, classical Heisenberg Monte Carlo temperature scan with the model's ground state (1 spin and 2 couplings per cell, supercells of some thousands of spins): 49 s on 16 vCPUs (AMD EPYC).", "Together these used 3.4 vCPU-hours."]}}